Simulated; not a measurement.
{"formula": "Mg2Mn3O8", "space_group": "R3m", "property": "band gap", "method": {"name": "HSE06, without phonons or spin–orbit coupling", "program": "dft", "known_error": "In our tests on 44 magnetic insulators of 3d metals, HSE06 missed the measured gap, mostly an edge of absorption, by 0.7 eV on average, and was usually too wide."}, "notes": ["The least direct gap is taken within one spin.", "Excitations within a partly filled d shell can absorb light far below this gap.", "Coordinates of k are in the reciprocal axes of the conventional cell.", "The remaining notes are on the crystal's structure and ground state.", "r²SCAN+U can choose the wrong magnetic order, or give one to a crystal that really has none."], "caution": "The crystal's structure or ground state is in some doubt; see the notes after the results.", "structure": {"cell": {"a": 5.761, "c": 14.565}, "sites": [["Mg", "3a", 0, 0, 0], ["Mg", "3a", 0, 0, 0.38], ["Mn", "9b", 0.1633, 0.8367, 0.8345], ["O", "3a", 0, 0, 0.2384], ["O", "3a", 0, 0, 0.7658], ["O", "9b", 0.1514, 0.8486, 0.0934], ["O", "9b", 0.1832, 0.8168, 0.5696]], "relaxed_in": "r²SCAN+U (U = 1.7 eV on Mn)", "starting_structure": "a calculated one from the Alexandria database"}, "values": {"band_gap_eV": 3.21, "gap_type": "indirect, but nearly direct", "valence_top_at": "Γ", "conduction_bottom_at": "zone-boundary point k = (0, 0.5, 1)", "least_direct_gap_eV": 3.22, "least_direct_gap_at": "zone-boundary point k = (0, 0.5, 1)", "sizes_of_the_largest_moments_within_atomic_spheres_μB": {"Mn": 2.65}}, "ground_state": {"method": "r²SCAN+U", "program": "dft", "energy_above_hull_meV_per_atom": 62, "band_gap_eV": 1.92, "magnetic_order": "ferromagnetic", "kind_of_order_is_decided_in_this_method": false}, "notes_on_the_results": {"notes": ["Both edges belong to the majority spin.", "The remaining notes are on the crystal's structure and ground state.", "The crystal lies 62 meV per atom above another structure of this formula, one built by analogy with a form of Ca₂Pt₃O₈, in space group R-3m.", "The magnetic order is undecided, since the lowest states are too close to rank with confidence.", "The gap depends on the order: in r²SCAN+U and on the same k-points, another state, with opposed spins and no net moment, has a gap that is 0.24 eV wider."]}, "run_times": {"this_property": ["HSE06 single point (13 atoms, 4×4×4 k-mesh, spin-polarised): 31 s on 16 vCPUs (AMD EPYC)."]}}